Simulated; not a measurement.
{"formula": "FePt3", "space_group": "Pm-3m", "property": "surface energy and work function", "of": {"face": "(1 0 0)", "terminations": ["2 Pt, with FePt at 1.93 Å beneath it as cut", "FePt, with 2 Pt at 1.93 Å beneath it as cut"]}, "method": {"name": "r²SCAN on a slab", "program": "dft", "known_error": "In our r²SCAN tests on four faces of Fe and Ni, work functions were 0.25 to 1.0 eV too low, and Fe's mean surface energy matched measurement; other magnets' are untested."}, "notes": ["The slab was started in the crystal's magnetic order, and no other was tried at the face.", "The surface stress is rough: in our test on one face of a metal, it went from 0.8 to 1.9 N/m with the mesh and the thickness.", "The moments are sizes, for each element's outermost atoms, however deep those lie. Each is within a sphere whose radius is about 0.4 of its atom's shortest bond, so a change in that bond at the face changes the value by that alone.", "The cut breaks 26.3 Fe–Pt (2.74 Å) and 26.3 Pt–Pt (2.74 Å) bonds per nm², for the two new faces together.", "The slab's two sides differ, so its energy and stress are their means, and any pair of numbers is in the order of the terminations.", "The slab is bare and stoichiometric. A learned potential (PET-OMat) chose its cut and starting positions, from which r²SCAN relaxed it, with its middle held. A reconstruction may have been missed, and no other thickness was tried.", "The values leave out spin–orbit coupling.", "The remaining notes are on the crystal's structure and ground state.", "A non-collinear magnetic order, of which none was calculated, may be lower.", "r²SCAN can give a metal moments that are too large, or that the real one lacks, and can choose the wrong order."], "caution": "The crystal's structure or ground state is in some doubt; see the notes after the results.", "structure": {"cell": {"a": 3.884}, "sites": [["Fe", "1a", 0, 0, 0], ["Pt", "3c", 0, 0.5, 0.5]], "relaxed_in": "r²SCAN", "starting_structure": "a measured one from the Crystallography Open Database", "slab": {"atoms": 16, "thickness_A": 15.4, "surface_cell": {"a": 3.9, "b": 3.9, "gamma": 90.0}}}, "values": {"mean_surface_energy_J_per_m2": 2.24, "work_function_eV": [5.29, 5.2], "mean_tensile_surface_stress_averaged_over_directions_N_per_m": 2.9, "outer_atoms_move_out_from_slab_middle_A": [{"Pt": -0.07}, {"Fe": -0.06, "Pt": -0.03}], "moment_within_spheres_of_topmost_atoms_μB": [{"Fe": 3.58}, {"Fe": 3.59}], "their_moment_within_spheres_in_the_crystal_μB": [{"Fe": 3.61}, {"Fe": 3.61}]}, "ground_state": {"method": "r²SCAN", "program": "dft", "energy_above_hull_meV_per_atom": 0, "magnetic_order": "antiferromagnetic"}, "notes_on_the_results": {"notes": ["The remaining notes are on the crystal's structure and ground state.", "Learned potentials relaxed some other structures of this formula and put them higher, and DFT didn't calculate them, so one may still be lower.", "In its magnetic order, a distortion strains the crystal by up to 0.8%, which is averaged out in the structure that is given."]}, "run_times": {"this_property": ["The learned potential PET-OMat, first guess at the structure, which DFT may not use (8 atoms): 8 s on 4 vCPUs (AMD EPYC).", "The learned potential PET-OMat, screening and relaxations of candidate slabs, 3 runs (at most 96 atoms): from 30 s (1 face) to 68 s (8 faces) on 16 vCPUs (Intel Xeon), summing to 2.1 min.", "r²SCAN relaxation in a fixed cell, 4 runs (spin-polarised, cell with vacuum): from 95 s (16 atoms, 100 k-points, 4 steps) to 18 min (32 atoms, 35 k-points, 6 steps) on 16 vCPUs, summing to 39 min.", "r²SCAN single point, 7 runs (spin-polarised): from 18 s (8 atoms, 1,764 k-points) to 18 min (32 atoms, 80 k-points, cell with vacuum) on 16 vCPUs, summing to 51 min.", "Together these used 25 vCPU-hours.", "These runs were for 4 cuts of its faces together."]}}